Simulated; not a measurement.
{"formula": "TaNiAu2", "space_group": "P4mm", "property": "Bader charges", "method": {"name": "r²SCAN, with Bader's analysis of the density", "program": "our DFT code", "known_error": "In our tests on over 100 crystals, our DFT code's and VASP's mean charges of an element differed by 0.01 e in the median, and by about 0.3 e at most, in perchlorates, where our DFT code's match a calculation with all the electrons."}, "notes": ["Sites are numbered by element in the order of the structure's list, and are given only where an element's atoms differ by 0.05 e or more.", "A Bader charge is not an oxidation state: in a salt it's usually smaller, and in an alloy it also counts how the atoms share the space.", "Our own script averages the atoms' charges, and gives any maximum of the density on a bond between two like atoms of a non-metal or metalloid to those atoms.", "Electrons between the atoms, as in an electride, count as an atom's unless the density has a maximum there.", "The values leave out spin–orbit coupling."], "values": {"mean_charges_e": {"Ta": 1.1, "Ni": -0.32, "Au": -0.39}, "charges_of_unlike_sites_e": {"Au1": -0.26, "Au2": -0.52}, "mean_basin_volumes_Å3": {"Ta": 14.1, "Ni": 12.3, "Au": 18.3}}, "structure": {"cell": {"a": 2.876, "c": 7.606}, "sites": [["Ta", "1a", 0, 0, 0], ["Ni", "1b", 0.5, 0.5, 0.2163], ["Au", "1a", 0, 0, 0.4459], ["Au", "1b", 0.5, 0.5, 0.7297]], "relaxed_in": "r²SCAN", "starting_structure": "a calculated one from the Alexandria database"}, "ground_state": {"method": "r²SCAN", "program": "our DFT code", "energy_above_hull_meV_per_atom": 90, "magnetic_order": "none"}, "run_times": {"this_property": ["Our DFT code, r²SCAN single point with Bader charges (4 atoms, 3,380 k-points): 38 s on 4 vCPUs (AMD EPYC)."]}}